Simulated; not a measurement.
{"formula": "Mg2AgIn", "space_group": "P4/mmm", "property": "Bader charges", "method": {"name": "r²SCAN, with Bader's analysis of the density", "program": "our DFT code", "known_error": "In our tests on over 100 crystals, our DFT code's and VASP's mean charges of an element differed by 0.01 e in the median, and by about 0.3 e at most, in perchlorates, where our DFT code's match a calculation with all the electrons."}, "notes": ["A Bader charge is not an oxidation state: in a salt it's usually smaller, and in an alloy it also counts how the atoms share the space.", "Our own script averages the atoms' charges, and gives any maximum of the density on a bond between two like atoms of a non-metal or metalloid to those atoms.", "Electrons between the atoms, as in an electride, count as an atom's unless the density has a maximum there."], "structure": {"cell": {"a": 3.336, "c": 7.307}, "sites": [["Mg", "2g", 0, 0, 0.221], ["Ag", "1c", 0.5, 0.5, 0], ["In", "1d", 0.5, 0.5, 0.5]], "relaxed_in": "r²SCAN", "starting_structure": "a calculated one from the Alexandria database"}, "values": {"mean_charges_e": {"Mg": 1.53, "Ag": -1.8, "In": -1.26}, "mean_basin_volumes_Å3": {"Mg": 6.9, "Ag": 32.3, "In": 35.3}}, "ground_state": {"method": "r²SCAN", "program": "our DFT code", "energy_above_hull_meV_per_atom": 16, "magnetic_order": "none"}, "notes_on_the_results": {"notes": ["The remaining notes are on the crystal's structure and ground state.", "The crystal's relaxation began in space group Pmmm with 4 atoms in the primitive cell, and ended within 0.03 Å of the higher symmetry of space group P4/mmm."]}, "run_times": {"this_property": ["Our DFT code, r²SCAN single point with Bader charges (4 atoms, 2,700 k-points): 17 s on 4 vCPUs (AMD EPYC)."]}}